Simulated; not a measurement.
{"fragment": "Ru(CO)5", "formula": "RuC5O5", "covered_by": "Ru*, 36 in the cell, or 22.3 a nm²", "face": "RuAl(100)", "about": "Part of a network of reactions for the thermal atomic layer deposition of RuAl on itself. The slab was cut from the crystal at rev-vdW-DF2's lattice (a = 2.993 Å), and is 8.8 Å thick, with its lowest 57% of atoms held and Al outermost. In rev-vdW-DF2 it had the lowest surface energy of 8 endings of 5 low-index faces that aren't polar, each in its smallest cell, at chemical potentials midway between those of the film's equilibria with its two neighbouring solids. In rev-vdW-DF2's tests of this slab with Cl, CO and an adatom, a finer k-mesh than the energies' moved an energy of adsorption by up to 0.02 eV (0.9%), a wider cell (where the site was the same) by 0.02 eV (0.9%), and more held layers by 0.02 eV (1.2%), where the percentages are of those energies' mean size.", "method": "Plane-wave PAW DFT in our DFT code. rev-vdW-DF2 made the structures and vibrations, from starts that learned potentials proposed, and r²SCAN+rVV10, optB88-vdW and RPBE are single points on those structures. optB88-vdW is close kin to rev-vdW-DF2, so their agreement shows little. RPBE has no dispersion, so it binds large fragments too weakly, to the slab and to each other. A star marks what is adsorbed. Energies are electronic, with no zero-point energy unless they say so. PET-MAD ran with D3 dispersion. The slab is Al72Ru54, with its lowest 72 atoms held, in a cell of 1.61 nm² by 30 Å, with a dipole correction. Its k-mesh is 2×2 shifted for structures and 3×3 for energies, which are extrapolated from a Gaussian smearing of 0.2 eV. Each energy had a search for lower electronic states. rev-vdW-DF2's also tested for a magnet, and the other methods have spin only where it found one. In a bond or a structure the slab's atoms are marked (s) and the layer's (l), and z is from the slab's highest atom under the layer alone. Atoms count as bonded within 1.22 times the sum of their covalent radii plus 0.1 Å, and hollows of different stacking aren't told apart. Wavenumbers are with the slab held still, so by the reduced mass the stretch of a bond to one of its atoms is too low, by up to about half where that atom is much the lighter. The layer is held still too, so the stretch of a heavy atom's bond to one of its light atoms can be several times too low. The layer serves as the surface. Its atoms stay near their places in the lowest arrangement found in which all touch the slab, and none of the slab's moves by over about 1.8 Å. Each energy is taken against that layer alone. Whatever the equation names is added to the whole layer. Whether such a layer would form, or last at a process's temperature, isn't tested here.", "the_layer_alone_in_rev-vdW-DF2": {"copies_by_their_bonds": {"Ru to 4 Al and 1 Ru": 18, "Ru to 1 Al": 10, "no bond to the slab": 8}, "contacts_of_bonding_length_between_copies": {"Ru–Ru": 124}}, "known_errors": ["Against 9 binding energies of H, O and small molecules on Ru, Rh and Ir, derived from measurements, the mean absolute error was 0.33 eV (29% of the mean size) in rev-vdW-DF2, 0.49 (43%) in r²SCAN+rVV10, 0.33 (29%) in optB88-vdW and 0.29 (25%) in RPBE. In rev-vdW-DF2, all of them were too strong. RPBE's error is mostly that of NH₃ and two alkanes, which it binds too weakly or not at all. In rev-vdW-DF2, 7 differences between them of over 0.2 eV (0.61 on average) were 25% off, and 100% had the right sign. So rev-vdW-DF2 missed our pass mark (0.2 eV and 25%, with differences under 50% off and 85% right in sign). Trends between faces are barely tested. No measured case had a halogen, a precursor or a large ligand, or was on Mo or a compound.", "In all 26 whole reactions that were checked against tabulated enthalpies (of metal halides, carbonyls and RuO₄), all four methods put the way from the gaseous precursor to the film too far uphill, by a mean 1.6 to 1.9 eV a molecule (47% to 57% of the mean size). Their spread doesn't show this error, and how it's shared among the steps is unknown.", "That check is of clean faces. Among spectators only two values were checked, water's binding among O on Ru and CO's barrier to burning among O on Rh (with 0.44 of a layer, against the measured 0.5), and the mean absolute error was 0.18 eV (20% of the mean size) in rev-vdW-DF2, 0.33 (37%) in r²SCAN+rVV10, 0.18 (21%) in optB88-vdW and 0.27 (30%) in RPBE. These are too few for a pass.", "A lower arrangement may exist. A fragment that is no step's reactant has seldom had such a start.", "Of 161 random states and tops on covered faces, a search twice as long from another seed found one lower by over 0.1 eV for 29 (18%), by 1.12 eV at most, and only a higher one for 25. It found one for 1 of the 2 that had none.", "In 14 random cases with no spin in the narrower cells, VASP's r²SCAN+rVV10 gave the saddles' heights over their two ends within 0.008 eV of this program's on average (1.0% of their mean size), and 0.04 eV at worst."], "search": "The learned potential PET-MAD relaxed 112 starts, and then 96 changes to the lowest. The starts brought the free molecule down onto the layer, and as that could bond its centre to the surface, 72 more were docked. Another learned potential relaxed the lowest again, with more starts. DFT relaxed 4 of the proposed structures.", "reaction": "Ru(CO)5(g) → Ru(CO)5*", "its_energy_eV": {"covered": {"rev-vdW-DF2": -5.87, "r²SCAN+rVV10": -6.13, "optB88-vdW": -5.77, "RPBE": -4.15, "range": "1.98 eV, 36% of their mean size (0.36 eV without RPBE)", "signs": "agree"}, "clean": {"rev-vdW-DF2": -2.18, "r²SCAN+rVV10": -2.3, "optB88-vdW": -2.15, "RPBE": -0.41}}, "rise_from_the_clean_face_eV": {"rev-vdW-DF2": -3.69, "r²SCAN+rVV10": -3.83, "optB88-vdW": -3.62, "RPBE": -3.74, "range": "0.21 eV, 6% of their mean size (0.21 eV without RPBE)", "signs": "agree"}, "in_rev-vdW-DF2": {"bonded": "Ru to 4 Ru; C to 1 Ru (×4)", "bonded_on_the_clean_face": "Ru to 2 Al; C to 4 Al and 1 Ru (×2); O to 2 Al (×2)", "bonds_to_the_slab_Å": {"Ru1–Ru(l)": [2.82, 2.82, 2.82, 2.82], "C2–Ru(l)": [2.06], "C4–Ru(l)": [2.06], "C6–Ru(l)": [2.06], "C8–Ru(l)": [2.06]}, "own_bonds_Å": {"Ru1–C2": 2.08, "C2–O3": 1.18, "Ru1–C4": 2.08, "C4–O5": 1.18, "Ru1–C6": 2.09, "C6–O7": 1.18, "Ru1–C8": 2.08, "C8–O9": 1.18, "Ru1–C10": 1.92, "C10–O11": 1.15}, "bader_charge_e": -0.8, "bader_charges_e": {"Ru1": 0.59, "C2": 0.75, "O3": -1.08, "C4": 0.75, "O5": -1.08, "C6": 0.75, "O7": -1.08, "C8": 0.75, "O9": -1.08, "C10": 1.02, "O11": -1.08}, "work_function_eV": {"the_layer_alone": 5.03, "with_it": 5.66}, "moment_of_the_cell_μB": {"the_layer_alone": 4.89, "with_it": 0.0}, "wavenumbers_cm-1": "44 46 48 57 58 72 94 94 161 188 198 204 204 252 252 291 367 379 379 379 398 413 413 449 457 528 528 550 1778 1778 1801 1827 2047", "sum_of_the_atoms_moments_without_their_signs_μB": {"about": "Some moments are opposed, so a change in the cell's moment may be one of their order.", "the_layer_alone": 4.9, "with_it": 4.6}, "structure_Å": "Ru1 0.00 0.00 5.13; C2 2.04 -0.41 5.19; O3 2.91 -0.67 5.94; C4 -2.04 0.41 5.19; O5 -2.91 0.68 5.94; C6 0.41 2.04 5.19; O7 0.68 2.91 5.94; C8 -0.41 -2.04 5.19; O9 -0.68 -2.91 5.94; C10 0.00 0.01 7.04; O11 0.01 0.01 8.19; Ru(l) 0.20 1.99 3.14; Ru(l) -1.99 0.20 3.14; Ru(l) 1.99 -0.20 3.14; Ru(l) -0.20 -1.99 3.14"}, "doubts": ["Some of these results are doubtful; see the notes after them."], "notes_on_the_results": {"doubts": ["Ru(CO)5* had the program's warning on its electronic state: changed order.", "In rev-vdW-DF2 3 of 4 starts of Ru(CO)5* didn't stay as they were. The lowest of those became Ru(CO)4* + CO*, 0.80 eV below the given state, which may be short-lived.", "On PET-MAD 82 of 112 starts of Ru(CO)5* broke up, so it may split as it lands. Its state is only the lowest that stayed whole.", "The layer alone has a moment in r²SCAN+rVV10 and RPBE that differs from rev-vdW-DF2's by over 2 μB, so that energy may include the slab's own magnetism."]}, "run_times": ["a search for a fragment's layers with the learned potential PET-MAD (164 atoms): 3,886 s on 16 vCPUs (AMD EPYC).", "anneals by molecular dynamics, and relaxations with a learned potential, and not DFT (162 atoms): 92 s on one shared H100.", "relaxations with a learned potential, and not DFT, 2 runs (162 to 173 atoms): 1 to 75 s each on one shared H100.", "rev-vdW-DF2 relaxation of a slab in our DFT code, 7 runs (162 to 173 atoms): 983 to 5,335 s each on 16 vCPUs (AMD EPYC, Intel Xeon).", "rev-vdW-DF2 single point on a slab in our DFT code, with a search for lower electronic states, 3 runs (162 to 173 atoms): 1,615 to 6,547 s each on 32 vCPUs (AMD EPYC, Intel Xeon).", "a search for a fragment's poses with the learned potential PET-MAD (173 atoms): 3,516 s on 16 vCPUs (AMD EPYC).", "r²SCAN+rVV10 single point on a slab in our DFT code, with a search for lower electronic states, 2 runs (162 to 173 atoms): 793 to 866 s each on 32 vCPUs (AMD EPYC, Intel Xeon).", "optB88-vdW single point on a slab in our DFT code, with a search for lower electronic states, 2 runs (162 to 173 atoms): 394 to 464 s each on 32 vCPUs (AMD EPYC, Intel Xeon).", "RPBE single point on a slab in our DFT code, with a search for lower electronic states, 2 runs (162 to 173 atoms): 260 to 288 s each on 32 vCPUs (AMD EPYC).", "rev-vdW-DF2 single point on a slab in our DFT code, with a search for lower electronic states (162 atoms): 804 s on 16 vCPUs (Intel Xeon).", "rev-vdW-DF2 force constants of an adsorbate by finite differences in our DFT code, 2 runs (173 atoms): 3,351 to 8,310 s each on 16 vCPUs (AMD EPYC, Intel Xeon)."]}